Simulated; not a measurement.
{"formula": "Ba2MgZn7", "space_group": "P-4m2", "property": "orbital make-up of the electronic states", "method": {"name": "r²SCAN, with Löwdin's projections of the states", "program": "our DFT code", "known_error": "In our tests on 61 crystals, our DFT code and VASP agreed within 0.05 eV on a centre and 1 point on a share nine times in ten, but another choice of orbitals often changes a share by 10 to 60% of itself, and typically moves a centre by 0.1 eV, or by 0.3 for an early metal's d and 0.7 for a metal's p."}, "notes": ["Our DFT code projects the states on free atoms' orbitals, made orthogonal by Löwdin's method, and our own script averages over energy, so counts and shares are approximate.", "A shell's centre is the mean energy of the middle 80% of its filled states, over all its element's atoms, and its marks are the means around their 10% and 90% points. Its count includes its share of the bonds, so a formally empty shell has one too.", "In our tests against measurement (in arXiv:1505.05245 and arXiv:2007.11150), r²SCAN put the d states of Zn and Cd 1.6 to 3.2 eV too high.", "Energies are from the Fermi level, and states are counted down to −17 eV. A shell may have gaps between its marks, so its centre is a mean and needn't be a level. Weight in a distant band can pull a mark far out, and the centre too.", "Densities of states are of both spins, and are converged to about 5%, except beside narrow peaks and in dips. Those at the Fermi level are averaged over about 0.1 eV, so beside a steep edge they take in its tail.", "The empty d shell of Ba is projected on for the shares, and not for the counts.", "The d shell of Ba is wide enough to take in part of the neighbours' states, so its weight at the Fermi level can be too high.", "These states are calculated without spin–orbit coupling, which would split Ba 5p."], "caution": "Some of these results are doubtful; see the notes after them.", "values": {"filled_shells": {"Ba 5p": {"electrons_per_atom": 6.0, "centre_eV": -13.62, "lower_mark_eV": -13.8, "upper_mark_eV": -13.5}, "Zn 3d": {"electrons_per_atom": 10.0, "centre_eV": -7.32, "lower_mark_eV": -7.7, "upper_mark_eV": -6.9}}, "states_at_the_fermi_level_per_eV_per_atom": 0.77, "mean_states_per_eV_per_atom_in_ranges_from_the_fermi_level": {"−1.5 to 0 eV": 0.45, "−0.3 to 0 eV": 0.63, "0 to 0.3 eV": 0.68, "0 to 1.5 eV": 0.44}, "shares_at_the_fermi_level_percent": {"Ba 5d": 35, "Zn 3d": 1, "the rest": 64}, "states_at_the_fermi_level_per_eV_per_atom_of_its_element": {"Ba 5d": 1.36, "Zn 3d": 0.007}}, "structure": {"cell": {"a": 4.458, "c": 11.511}, "sites": [["Ba", "2g", 0, 0.5, 0.2621], ["Mg", "1a", 0, 0, 0], ["Zn", "1b", 0.5, 0.5, 0], ["Zn", "1c", 0.5, 0.5, 0.5], ["Zn", "1d", 0, 0, 0.5], ["Zn", "2g", 0, 0.5, 0.6145], ["Zn", "2g", 0, 0.5, 0.8624]], "relaxed_in": "r²SCAN", "starting_structure": "a calculated one from the Alexandria database"}, "ground_state": {"method": "r²SCAN", "program": "our DFT code", "energy_above_hull_meV_per_atom": 62, "magnetic_order": "none"}, "notes_on_the_results": {"notes": ["Within 1.5 eV of the Fermi level the density of states, per eV and atom and averaged over about 0.1 eV, is highest (0.77) at the Fermi level. It stays above half of that from −0.78 to +0.78 eV. Within 1.5 eV of the Fermi level it is lowest (0.19) at +1.45 eV.", "The rest of the states lies in shells that aren't named, such as most elements' outer s, or in no orbital, as between the atoms. At the Fermi level it is so large that the named shells are a poor description. Most metals' empty p shells aren't projected on, so their neighbours' counts and shares take in part of that weight."]}, "run_times": {"this_property": ["Our DFT code, r²SCAN single point with density of states, 2 runs (10 atoms, 192 k-points, 1,350-point k-mesh for the density of states): 29 to 32 s each on 16 vCPUs (AMD EPYC).", "Of these, the runs added for the analysis of the shells (methods run: r²SCAN) used 7.7 vCPU-minutes.", "Of these, the runs added for the analysis of the Fermi level (methods run: r²SCAN) used 8.5 vCPU-minutes.", "A calculation may also rest on runs that weren't added for it."]}}